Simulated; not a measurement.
{"formula": "Rb2B12H12", "space_group": "Fm-3", "property": "Raman spectrum", "method": {"name": "harmonic modes at Γ, from force constants, Born charges and Raman tensors by perturbation theory in r²SCAN, with Placzek's formula for a powder's areas at 532 nm and 300 K, off resonance", "program": "The DFT code, with our own scripts for the modes, their symmetries and their areas", "known_error": "In our tests on 40 insulators, half of 110 measured Raman lines were met within 1.4%, and nine in ten within 7%; the line of largest area was the one that is measured strongest in 8 of 10 crystals (whose spectra we took from memory), and no efficiency was set against a measured one."}, "notes": ["Strongest means of largest area. Widths aren't calculated, and a narrow line may stand taller.", "Only a few kinds of bond are examined in naming a mode's motion, so it may also stretch others.", "The remaining notes are on the crystal's structure and ground state.", "The gap in r²SCAN is typically 20 to 30% too narrow, by our tests."], "caution": "Some of these results are doubtful; see the notes after them.", "structure": {"cell": {"a": 10.843}, "sites": [["Rb", "8c", 0.25, 0.25, 0.25], ["B", "48h", 0, 0.0816, 0.1326], ["H", "48h", 0, 0.1384, 0.2273]], "relaxed_in": "r²SCAN", "starting_structure": "a measured one from the Crystallography Open Database"}, "values": {"lines_allowed_by_symmetry": 17, "strongest_line_cm-1": 2595, "strongest_line_percent_of_area": 30, "strongest_line_efficiency_1e-9_per_cm_per_sr": 210, "total_efficiency_1e-9_per_cm_per_sr": 700, "lines": [{"frequency_cm-1": 69, "symmetry": "Tg", "area_percent_of_strongest": 31, "kinetic_energy_and_motion": "Rb 100%"}, {"frequency_cm-1": 121, "symmetry": "Tg", "area_percent_of_strongest": "<1", "kinetic_energy_and_motion": "B 80%, H 20%; turns B₁₂H₁₂ groups"}, {"frequency_cm-1": 594, "symmetry": "Eg", "area_percent_of_strongest": 3, "kinetic_energy_and_motion": "B 90%; stretches B–B antisymmetrically"}, {"frequency_cm-1": 598, "symmetry": "Tg", "area_percent_of_strongest": 8, "kinetic_energy_and_motion": "B 90%; stretches B–B antisymmetrically"}, {"frequency_cm-1": 690, "symmetry": "Ag", "area_percent_of_strongest": "<1", "kinetic_energy_and_motion": "B 68%, H 32%; stretches B–B antisymmetrically"}, {"frequency_cm-1": 692, "symmetry": "Tg", "area_percent_of_strongest": "<1", "kinetic_energy_and_motion": "B 74%, H 26%; stretches B–B antisymmetrically"}, {"frequency_cm-1": 766, "symmetry": "Ag", "area_percent_of_strongest": 68, "kinetic_energy_and_motion": "B 90%; stretches B–B symmetrically"}, {"frequency_cm-1": 781, "symmetry": "Eg", "area_percent_of_strongest": 3, "kinetic_energy_and_motion": "H 68%, B 32%; bends B₁₂H₁₂ groups"}, {"frequency_cm-1": 797, "symmetry": "Tg", "area_percent_of_strongest": 10, "kinetic_energy_and_motion": "H 54%, B 46%"}, {"frequency_cm-1": 946, "symmetry": "Ag", "area_percent_of_strongest": "<1", "kinetic_energy_and_motion": "H 68%, B 32%; bends B₁₂H₁₂ groups"}, {"frequency_cm-1": 954, "symmetry": "Tg", "area_percent_of_strongest": 4, "kinetic_energy_and_motion": "H 65%, B 35%; bends B₁₂H₁₂ groups"}, {"frequency_cm-1": 963, "symmetry": "Eg", "area_percent_of_strongest": 2, "kinetic_energy_and_motion": "B 70%, H 30%; stretches B–B"}, {"frequency_cm-1": 987, "symmetry": "Tg", "area_percent_of_strongest": 7, "kinetic_energy_and_motion": "H 54%, B 46%"}, {"frequency_cm-1": 1002, "symmetry": "Tg", "area_percent_of_strongest": "<1", "kinetic_energy_and_motion": "H 80%, B 20%; bends B₁₂H₁₂ groups"}, {"frequency_cm-1": 2563, "symmetry": "Tg", "area_percent_of_strongest": 75, "kinetic_energy_and_motion": "H 91%; stretches B–H"}, {"frequency_cm-1": 2564, "symmetry": "Eg", "area_percent_of_strongest": 21, "kinetic_energy_and_motion": "H 91%; stretches B–H"}, {"frequency_cm-1": 2595, "symmetry": "Ag", "area_percent_of_strongest": 100, "kinetic_energy_and_motion": "H 91%; stretches B–H"}], "optical_modes_by_where_symmetry_allows_them": {"Raman": "4Ag + 4Eg + 9Tg", "infrared": "10Tu", "neither Raman nor infrared": "2Au + 2Eu"}, "mean_electronic_permittivity": 2.49}, "ground_state": {"method": "r²SCAN", "program": "dft", "energy_above_hull_meV_per_atom": 0, "magnetic_order": "none"}, "notes_on_the_results": {"notes": ["The line at 2563 cm⁻¹ is 75% as strong as the strongest, so the calculation's error could make them change places.", "In the vibration at 2595 cm⁻¹, with the largest move of an atom taken as 0.1 Å, the first-order changes of length include +0.11 Å for B–H (1.20 Å long).", "A separate calculation of its harmonic spectrum, by frozen waves, found no imaginary mode at its own wavevectors."]}, "run_times": {"this_property": ["r²SCAN DFPT Γ-point phonons, permittivity and Born charges with their ground state (26 atoms, 3×3×3 k-mesh, further k-points of its own for the field's response): 29 s on 16 vCPUs (AMD EPYC).", "r²SCAN DFPT Raman tensors and χ⁽²⁾ with their ground state (26 atoms, 2×2×2 k-mesh, 3×3×3 k-mesh for the density and further k-points of its own for the field's response): 38 s on 16 vCPUs (Intel Xeon).", "Together these used 18 vCPU-minutes."]}}